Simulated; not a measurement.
{"formula": "FeTe3O7Br", "space_group": "P2_1/c", "property": "Bader charges", "method": {"name": "r²SCAN+U (U = 2.5 eV on Fe), with Bader's analysis of the density", "program": "our DFT code", "known_error": "In our tests on over 100 crystals, our DFT code's and VASP's mean charges of an element differed by 0.01 e in the median, and by about 0.3 e at most, in perchlorates, where our DFT code's match a calculation with all the electrons."}, "notes": ["Sites are numbered by element in the order of the structure's list, and are given only where an element's atoms differ by 0.05 e or more.", "A Bader charge is not an oxidation state: in a salt it's usually smaller, and in an alloy it also counts how the atoms share the space.", "Our own script averages the atoms' charges, and gives any maximum of the density on a bond between two like atoms of a non-metal or metalloid to those atoms.", "The values leave out spin–orbit coupling.", "The remaining notes are on the crystal's structure and ground state.", "In our tests on oxides, the gap in r²SCAN with a U missed measured ones by 0.5 eV on average, and was about as often too wide as too narrow.", "r²SCAN+U can choose the wrong magnetic order, or give one to a crystal that really has none."], "structure": {"cell": {"a": 11.202, "b": 7.407, "c": 10.975, "beta": 109.83}, "sites": [["Fe", "4e", 0.1136, 0.1291, 0.0883], ["Te", "4e", 0.0965, 0.0096, 0.7668], ["Te", "4e", 0.2325, 0.0261, 0.4326], ["Te", "4e", 0.3659, 0.6016, 0.5722], ["Br", "4e", 0.4936, 0.2149, 0.622], ["O", "4e", 0.0384, 0.0103, 0.911], ["O", "4e", 0.0875, 0.6069, 0.834], ["O", "4e", 0.1278, 0.2394, 0.2607], ["O", "4e", 0.1465, 0.1427, 0.5298], ["O", "4e", 0.2624, 0.503, 0.6585], ["O", "4e", 0.2752, 0.5039, 0.4064], ["O", "4e", 0.2758, 0.6721, 0.0577]], "relaxed_in": "r²SCAN+U (U = 2.5 eV on Fe)", "starting_structure": "a calculated one from the Materials Project"}, "values": {"mean_charges_e": {"Fe": 1.94, "Te": 2.42, "Br": -0.62, "O": -1.23}, "charges_of_unlike_sites_e": {"Te1": 2.48, "Te2": 2.43, "Te3": 2.36, "O1": -1.25, "O2": -1.22, "O3": -1.23, "O4": -1.23, "O5": -1.2, "O6": -1.24, "O7": -1.22}, "mean_basin_volumes_Å3": {"Fe": 8.8, "Te": 18.8, "Br": 38.3, "O": 15.4}}, "ground_state": {"method": "r²SCAN+U", "program": "our DFT code", "energy_above_hull_meV_per_atom": 0, "magnetic_order": "antiferromagnetic"}, "run_times": {"this_property": ["Our DFT code, r²SCAN+U single point with Bader charges (48 atoms, 48 k-points, spin-polarised): 4.5 min on 16 vCPUs (Intel Xeon)."]}}